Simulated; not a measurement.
{"material": "amorphous Ge₁₀Te₆₀Se₃₀", "nominal_atomic_percent": {"Ge": 10.0, "Se": 30.0, "Te": 60.0}, "how_its_cells_were_made": "A learned potential (a NEP) cooled 6 melts of about 100 atoms (starting temperature 1200 K) at 0.7 K/ps, under 0.3 GPa, and another, PET-MAD, annealed them. VASP, in r²SCAN+rVV10 without spin, then relaxed each glass's atoms and volume at 0 K. The melts were cooled under a load, which was chosen to bring six trial glasses near their measured densities. So fast a quench leaves more disorder than a real glass has, and the composition may really crystallise or unmix.", "cell": "Number 6 of 6. One cell's values scatter about the glass's.", "atoms_in_the_cell": {"Ge": 10, "Se": 30, "Te": 60}, "structure": {"method": "A learned potential's quench, last relaxed in r²SCAN+rVV10 by our DFT code.", "cubic_cell_side_angstrom": 15.077, "positions_angstrom": {"Ge": [[9.32, 10.89, 7.3], [8.32, 6.24, 13.23], [6.7, 10.66, 4.82], [4.39, 6.38, 5.19], [4.78, 14.62, 9.48], [11.7, 9.18, 7.97], [12.95, 5.95, 7.81], [6.18, 12.07, 8.3], [12.19, 5.32, 4.27], [11.68, 4.68, 13.77]], "Se": [[6.08, 5.39, 6.57], [2.39, 4.02, 10.16], [14.85, 13.56, 15.01], [3.01, 4.47, 4.78], [2.7, 0.55, 8.97], [8.44, 12.16, 5.51], [10.62, 6.81, 13.33], [2.34, 1.35, 3.16], [12.14, 7.7, 3.92], [14.28, 4.28, 3.8], [7.44, 8.15, 12.12], [5.17, 10.59, 6.73], [6.16, 14.35, 7.52], [7.96, 4.18, 12.12], [10.52, 4.37, 2.92], [5.38, 1.76, 0.32], [9.58, 8.53, 7.04], [11.61, 11.51, 7.49], [5.86, 11.62, 2.87], [10.08, 3.3, 14.86], [2.87, 8.12, 5.89], [0.2, 8.22, 2.62], [7.56, 6.1, 0.4], [11.31, 4.92, 6.45], [8.46, 13.89, 12.17], [2.42, 11.68, 0.59], [8.19, 11.41, 9.32], [4.68, 12.32, 10.14], [4.11, 3.66, 0.9], [13.58, 8.1, 7.01]], "Te": [[5.15, 6.3, 14.67], [9.29, 10.36, 13.29], [13.91, 5.67, 14.73], [11.35, 7.44, 1.47], [12.16, 12.15, 11.37], [2.4, 0.96, 5.69], [6.62, 4.91, 10.02], [1.8, 12.48, 3.67], [10.08, 11.01, 2.48], [12.88, 0.86, 5.83], [14.38, 11.82, 4.87], [4.04, 4.16, 12.03], [15.06, 4.4, 7.62], [15.03, 4.87, 12.26], [12.47, 2.98, 11.95], [11.42, 8.76, 10.51], [1.53, 11.53, 8.27], [10.15, 0.71, 2.39], [5.14, 13.66, 13.68], [14.14, 0.68, 13.85], [10.52, 12.96, 13.61], [6.38, 1.13, 4.38], [10.08, 0.64, 9.28], [7.69, 8.24, 4.5], [13.1, 9.05, 0.07], [7.97, 10.6, 0.66], [1.45, 1.1, 12.54], [2.35, 8.23, 12.33], [14.08, 2.71, 1.65], [7.16, 2.41, 8.96], [4.25, 7.75, 10.2], [11.65, 6.02, 10.08], [2.86, 11.82, 13.16], [14.0, 1.96, 8.29], [12.0, 14.07, 3.53], [6.92, 3.34, 2.87], [14.79, 13.31, 7.1], [12.46, 14.74, 10.34], [5.6, 7.23, 3.02], [1.27, 14.09, 10.6], [15.06, 12.09, 12.73], [2.66, 6.27, 8.67], [7.88, 14.27, 2.79], [3.79, 9.64, 1.52], [14.75, 10.45, 10.0], [6.19, 0.93, 11.19], [10.33, 15.04, 6.65], [12.34, 11.62, 1.07], [0.01, 7.59, 11.13], [14.95, 0.41, 2.91], [5.55, 8.96, 13.9], [1.01, 6.79, 4.61], [7.91, 14.32, 14.76], [10.23, 1.5, 13.01], [4.63, 3.04, 6.31], [3.99, 14.72, 0.92], [8.5, 4.76, 4.61], [3.41, 13.36, 5.65], [2.16, 4.03, 14.25], [1.91, 7.64, 0.82]]}}, "density": {"method": "The volume that VASP's r²SCAN+rVV10 gave after the learned potential's quench.", "known_error": "It was about 4% under the measured density in 32 chalcogenide glasses and films.", "g_per_cm3": 5.21}, "thermal_conductivity": {"method": "Calculated by the harmonic theory of Allen and Feldman, in r²SCAN+rVV10 without spin, by our plane-wave PAW DFT code. That relaxed the cell's atoms again at its volume, to 0.003 eV/Å, and found its force constants by perturbation theory, at 300 eV and Γ. They were interpolated to 4×4×4 wavevectors. The long-ranged forces of the Born charges are left out in this cell, where the filled and empty levels at that k-point, which may be a defect's, lie within 0.5 eV, and the levels there are smeared by 0.05 eV. A mode's diffusivity sums its couplings to the others by the heat flux, and we gave that sum's delta function a Gaussian's standard deviation of 0.29 meV, which is four spacings of the lower half of the modes. The modes have Bose–Einstein statistics, and the structure is frozen at every temperature. Anharmonicity, the long free paths of sound waves, any electrons' heat and a film's interfaces are left out.", "known_error": "It usually reads low, and it failed its check on changes. For about 35 chalcogenide glasses and films at room temperature, it gave a median of about 0.75 of the measured value, and 0.6 to 1.15 for eight in ten. Most bulk selenides read about 0.7, as did Ge₂Sb₂Te₅, the best-measured film, while one laboratory's films and two Te-rich glasses mostly read high. It followed the changes among bulk Ge–Ga–Se glasses, but among like tellurides it did worse than assuming none. Other temperatures are unchecked, and many such glasses soften or crystallise below 600 K.", "cautions": ["Some of these results are doubtful; see the notes after them."], "at_300_k_w_per_m_k": 0.131, "along_x_y_and_z_at_300_k_w_per_m_k": [0.148, 0.126, 0.12], "by_temperature_w_per_m_k": {"100 K": 0.124, "150 K": 0.128, "200 K": 0.13, "250 K": 0.131, "300 K": 0.131, "400 K": 0.132, "500 K": 0.132, "600 K": 0.132}, "notes_on_the_results": {"cautions": ["In this cell, some interpolated modes away from Γ are imaginary, and are left out."]}}, "run_times": ["r²SCAN+rVV10 relaxation, perturbation theory and Allen–Feldman sums in our DFT code (100 atoms): 3,189 s on 16 vCPUs (AMD EPYC)."]}